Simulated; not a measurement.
{"material": "amorphous In₃₈Zn₃₈Al₂₄ oxide", "family": "amorphous oxide semiconductors", "design": {"base": "Zn", "second": "Al", "second_percent": 24, "third": "In", "third_percent": 38, "fourth": null, "fourth_percent": 0}, "nominal_atomic_percent": {"Al": 10.39, "In": 16.45, "O": 56.71, "Zn": 16.45}, "method": "One cell of this glass, which learned potentials quenched from the melt and DFT then relaxed. One cell's values scatter about the glass's. Springs kept the hot anions from pairing. So fast a quench leaves more disorder than a real glass has, and the composition may really crystallise or unmix. VASP then calculated the cells in r²SCAN+rVV10 at one k-point, without spin. A cell counts as relaxed if no force is over 0.15 eV/Å. A learned potential proposes how the ions follow a strain or a field, and directions in which it slides are pinned. That can leave one cell's modulus a fifth too high. The moduli are Voigt's averages, an upper bound. Neighbours are counted within 1.32 times the cation's usual distance to its three nearest anions, and their means are over the cations. The mean bond length averages each kind of bond's median. The formation energy is from the elements' crystals and molecules, whose runs had their own cutoff and k-meshes, with no correction. The electrons' responses are plain r²SCAN's. The spectrum is of independent electrons on a finer mesh, with the empty bands raised by HSE06's shift. Tauc's line is fitted where α is 30,000 to 200,000 per cm, and no gap is given where it ends well below the cells' lowest transitions. The index is at 633 nm, from ε∞ in a finite field, with that spectrum's dispersion.", "check_against_measurements": {"summary": "Against measurements on dense films and bulk glasses of oxides and oxynitrides, this method's mean error, and its root-mean-square error in a change, were: density 1% low and 5% (45 cases); Young's modulus 18% low and 21% (29 cases); index 1% high and 3% (34 cases); dielectric constant κ 3% low and 37% (76 cases); Tauc gap 13% low and 23% (31 cases, and 1 with no value). Over amorphous materials of all sorts, they were 1% high and 2% for 50 bond lengths, and 1% high and 13% for 53 coordination numbers. No formation energy or thermal conductivity was compared.", "properties": {"density": {"bar": "met", "least_change_taken_as_resolved": "12%"}, "Young's modulus": {"bar": "missed, with an error in a change of 21% (23% among films), against a bar of 11% and 64% for predicting no change", "least_change_taken_as_resolved": "26%"}, "refractive index": {"bar": "missed, with an error in a change of 4.1% among films, against a bar of 3.5% and 19% for predicting no change", "least_change_taken_as_resolved": "7%"}, "dielectric constant κ": {"bar": "missed, with an error in a change of 37% (45% among films), against a bar of 15% and 90% for predicting no change", "least_change_taken_as_resolved": "57%"}, "mean bond length": {"bar": "missed, with an error in a change of 2.7% among films, against a bar of 2% and 22% for predicting no change", "least_change_taken_as_resolved": "4%"}, "mean coordination number": {"bar": "missed, with an error in a change of 13% (15% among films), against a bar of 10% and 69% for predicting no change", "least_change_taken_as_resolved": "17%"}}}, "atoms_in_the_cell": {"Al": 10, "In": 16, "O": 55, "Zn": 16}, "density_g_per_cm3": 5.478, "youngs_modulus_gpa": 102.109, "mean_coordination": 4.643, "mean_bond_length_angstrom": 2.011, "formation_energy_ev_per_atom": -2.061, "bulk_modulus_gpa": 107.776, "shear_modulus_gpa": 38.041, "failures": [], "structure_from_the_learned_potential": {"cubic_cell_side_angstrom": 10.721, "positions_angstrom": {"Al": [[1.131, 7.482, 3.675], [0.723, 0.031, 10.333], [3.021, 3.779, 0.442], [7.436, 3.484, 5.976], [6.772, 3.04, 0.033], [5.099, 8.371, 1.434], [1.783, 3.26, 5.379], [2.129, 8.513, 6.239], [8.858, 7.075, 8.754], [6.289, 0.857, 5.242]], "In": [[1.537, 2.008, 2.297], [4.063, 10.284, 7.593], [3.414, 0.484, 4.692], [4.195, 0.885, 0.075], [8.842, 1.569, 1.642], [9.753, 8.868, 1.104], [10.546, 4.629, 10.571], [4.981, 2.698, 8.224], [7.608, 8.759, 3.702], [8.489, 9.607, 6.768], [9.808, 4.46, 3.711], [7.828, 6.097, 1.097], [8.96, 1.521, 8.674], [2.322, 5.304, 8.251], [10.335, 7.036, 6.05], [6.788, 9.288, 9.856]], "O": [[10.71, 3.41, 5.492], [0.151, 6.127, 4.243], [0.639, 3.842, 8.652], [5.261, 8.984, 8.528], [6.125, 4.144, 9.401], [7.599, 2.013, 5.065], [8.795, 5.656, 9.938], [7.784, 10.577, 8.493], [5.24, 0.902, 3.814], [8.381, 3.211, 7.507], [6.416, 4.551, 1.091], [1.68, 7.051, 7.141], [2.787, 4.277, 6.43], [1.139, 6.241, 9.882], [8.462, 7.857, 5.413], [10.148, 0.249, 0.764], [8.585, 7.568, 2.307], [6.804, 2.132, 1.692], [3.906, 2.556, 1.363], [5.86, 3.799, 6.654], [0.701, 8.333, 2.24], [2.115, 0.234, 3.162], [3.309, 3.67, 9.416], [5.901, 1.677, 9.881], [2.797, 6.942, 3.825], [7.02, 10.013, 5.353], [0.704, 9.033, 10.316], [1.31, 3.295, 0.64], [6.065, 7.318, 0.406], [9.826, 8.325, 7.804], [2.051, 1.555, 5.874], [8.562, 2.628, 10.435], [2.087, 3.53, 3.661], [10.119, 2.251, 3.141], [5.604, 8.383, 3.116], [3.938, 6.392, 9.13], [9.57, 5.83, 7.517], [8.105, 4.821, 5.056], [5.533, 10.033, 0.764], [0.839, 8.571, 5.08], [1.973, 9.662, 7.583], [8.535, 8.236, 10.174], [3.413, 8.352, 1.103], [5.036, 1.074, 6.494], [3.444, 1.164, 8.782], [3.408, 5.345, 1.083], [4.869, 4.587, 3.791], [8.084, 10.381, 2.428], [2.163, 0.502, 0.512], [3.638, 9.247, 5.616], [0.338, 1.022, 8.92], [9.461, 4.758, 1.701], [5.268, 6.665, 5.969], [7.214, 6.786, 7.99], [9.763, 0.573, 6.498]], "Zn": [[6.255, 0.343, 2.291], [1.833, 2.347, 9.001], [4.463, 7.683, 4.507], [2.117, 9.568, 1.791], [5.151, 5.59, 10.512], [2.635, 6.952, 0.127], [9.617, 1.672, 4.951], [0.886, 0.438, 7.012], [5.224, 7.135, 7.909], [3.178, 5.169, 3.087], [0.899, 8.05, 8.746], [7.613, 4.838, 8.479], [5.517, 3.398, 2.54], [4.533, 4.811, 5.637], [10.163, 4.067, 7.193], [7.236, 6.405, 5.938]]}}, "structure_relaxed_by_dft": {"cubic_cell_side_angstrom": 10.692, "positions_angstrom": {"Al": [[1.13, 7.454, 3.671], [0.732, 0.032, 10.296], [3.013, 3.778, 0.444], [7.418, 3.468, 5.948], [6.765, 3.053, 0.021], [5.086, 8.353, 1.426], [1.781, 3.237, 5.37], [2.126, 8.479, 6.215], [8.845, 7.07, 8.754], [6.269, 0.861, 5.217]], "In": [[1.53, 1.992, 2.282], [4.042, 10.272, 7.566], [3.406, 0.494, 4.68], [4.196, 0.883, 0.065], [8.827, 1.578, 1.63], [9.729, 8.854, 1.116], [10.491, 4.585, 10.535], [4.96, 2.717, 8.195], [7.596, 8.74, 3.697], [8.446, 9.558, 6.761], [9.786, 4.432, 3.707], [7.806, 6.072, 1.11], [8.93, 1.51, 8.651], [2.298, 5.289, 8.239], [10.304, 7.002, 6.041], [6.768, 9.226, 9.83]], "O": [[10.684, 3.388, 5.47], [0.161, 6.092, 4.239], [0.628, 3.817, 8.632], [5.207, 8.976, 8.538], [6.113, 4.161, 9.361], [7.584, 2.007, 5.025], [8.765, 5.651, 9.925], [7.76, 10.53, 8.483], [5.221, 0.916, 3.789], [8.349, 3.181, 7.477], [6.39, 4.542, 1.089], [1.675, 7.007, 7.099], [2.785, 4.244, 6.43], [1.102, 6.217, 9.859], [8.445, 7.831, 5.4], [10.12, 0.258, 0.745], [8.562, 7.543, 2.312], [6.799, 2.126, 1.671], [3.907, 2.554, 1.353], [5.847, 3.796, 6.625], [0.701, 8.285, 2.228], [2.103, 0.225, 3.16], [3.305, 3.675, 9.392], [5.899, 1.692, 9.84], [2.795, 6.92, 3.836], [6.983, 9.982, 5.34], [0.739, 9.004, 10.309], [1.307, 3.293, 0.638], [6.062, 7.312, 0.395], [9.819, 8.297, 7.788], [2.039, 1.537, 5.874], [8.565, 2.656, 10.396], [2.1, 3.503, 3.655], [10.115, 2.233, 3.125], [5.599, 8.365, 3.103], [3.895, 6.394, 9.109], [9.503, 5.799, 7.504], [8.093, 4.812, 5.047], [5.519, 10.01, 0.758], [0.827, 8.55, 5.064], [1.967, 9.617, 7.571], [8.543, 8.23, 10.161], [3.403, 8.332, 1.098], [5.027, 1.09, 6.474], [3.43, 1.173, 8.754], [3.397, 5.342, 1.086], [4.869, 4.57, 3.785], [8.09, 10.356, 2.425], [2.162, 0.52, 0.508], [3.63, 9.227, 5.595], [0.33, 1.009, 8.883], [9.431, 4.722, 1.705], [5.251, 6.655, 5.965], [7.194, 6.841, 7.99], [9.714, 0.545, 6.469]], "Zn": [[6.249, 0.338, 2.281], [1.828, 2.335, 8.969], [4.461, 7.678, 4.499], [2.113, 9.545, 1.785], [5.131, 5.594, 10.471], [2.588, 6.946, 0.137], [9.599, 1.634, 4.919], [0.862, 0.406, 6.986], [5.198, 7.131, 7.898], [3.174, 5.155, 3.081], [0.913, 8.037, 8.721], [7.612, 4.841, 8.441], [5.495, 3.373, 2.525], [4.511, 4.808, 5.624], [10.133, 4.043, 7.168], [7.211, 6.391, 5.934]]}}, "run_times": ["melt and quench on the learned potential PET-MAD-S 1.6 (with VASP's single points, to correct its pressure), 6 runs (97 atoms): 1,860 to 4,820 s each on 16 vCPUs (AMD EPYC, Intel Xeon).", "r²SCAN+rVV10 relaxation in VASP, 6 runs (97 atoms): 538 to 4,105 s each on 16 vCPUs (AMD EPYC, Intel Xeon).", "r²SCAN response to a field in VASP, 4 runs (97 atoms): 1,600 to 3,617 s each on 16 vCPUs (AMD EPYC).", "r²SCAN+rVV10 force constants in VASP, 4 runs (97 atoms): 1,383 to 2,520 s each on 16 vCPUs (AMD EPYC, Intel Xeon).", "r²SCAN+rVV10 elastic constants in VASP, 6 runs (97 atoms): 2,145 to 2,521 s each on 16 vCPUs (AMD EPYC, Intel Xeon).", "HSE06 levels in VASP, 4 runs (97 atoms): 160 to 279 s each on 16 vCPUs (AMD EPYC, Intel Xeon).", "r²SCAN optical spectrum in VASP, 4 runs (97 atoms): 869 to 2,097 s each on 16 vCPUs (AMD EPYC, Intel Xeon)."]}